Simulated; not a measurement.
{"formula": "HfPt", "space_group": "Pm-3m", "property": "Raman spectrum", "method": {"name": "harmonic modes at Γ, from force constants by perturbation theory in r²SCAN", "program": "The DFT code, with our own scripts for the modes and their symmetries", "known_error": "In our tests on 8 metals, half of 23 measured Raman lines were met within 2.1%, but three were 13 to 15% off."}, "notes": ["The k-points can move a metal's low modes far: in our tests a denser mesh raised one by half in one metal, and made a large imaginary one real in another.", "The values leave out spin–orbit coupling.", "The remaining notes are on the crystal's structure and ground state.", "A real form can lie above another if it is made at high pressure or temperature. DFT can also misrank two forms, as r²SCAN puts rutile above anatase, and hcp Co above bcc."], "caution": "Some of these results are doubtful; see the notes after them.", "values": {"lines_allowed_by_symmetry": 0, "strongest_line_cm-1": null, "strongest_line_percent_of_area": null, "strongest_line_efficiency_1e-9_per_cm_per_sr": 0, "total_efficiency_1e-9_per_cm_per_sr": 0, "lines": [], "optical_modes_by_where_symmetry_allows_them": {"infrared": "T1u"}}, "structure": {"cell": {"a": 3.315}, "sites": [["Hf", "1a", 0, 0, 0], ["Pt", "1b", 0.5, 0.5, 0.5]], "relaxed_in": "r²SCAN", "starting_structure": "a calculated one from the Materials Project"}, "ground_state": {"method": "r²SCAN", "program": "dft", "energy_above_hull_meV_per_atom": 212, "magnetic_order": "none"}, "notes_on_the_results": {"notes": ["There is no first-order Raman line. Weaker scattering by pairs of phonons isn't calculated.", "Its harmonic spectrum, by frozen waves, has a mode of 63i cm⁻¹ at M, so the crystal may distort at 0 K, and all of this is for the undistorted structure.", "The remaining notes are on the crystal's structure and ground state.", "The crystal lies 212 meV per atom above another structure of this formula, one from the Materials Project in space group Cmcm."]}, "run_times": {"this_property": ["r²SCAN DFPT Γ-point phonons with their ground state (2 atoms, 5,488 k-points): 56 s on 16 vCPUs (Intel Xeon)."]}}